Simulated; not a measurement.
{"formula": "MgMoO4", "space_group": "Cmcm", "property": "elastic stiffness", "method": {"name": "r²SCAN, from the stresses under strains of about 1% with the atoms relaxed, at 0 K", "program": "dft", "known_error": "In our tests of r²SCAN on semiconductors and insulators without moments, the bulk modulus was typically 6% from the measured one (167 crystals), and the shear modulus 4%, mostly too high (57)."}, "notes": ["The constants are the independent ones, in Voigt's notation, with x along a and y in the plane of a and b.", "The first three moduli are a polycrystal's, as Hill's means of Reuss's and Voigt's bounds, and they give the sound speeds and the Debye temperature. The hydrostatic bulk modulus is a single crystal's, in the limit of zero pressure. The minimum conductivity is Cahill's estimate of what vibrations alone would carry in the same solid fully disordered, at high temperature, and isn't the crystal's.", "An elastically stable crystal can still have unstable vibrations.", "The remaining notes are on the crystal's structure and ground state.", "In a wide-gap oxide of Ti, V, Nb, Ta, Mo or W, the gap in r²SCAN is typically 0 to 15% below the measured edge of absorption, by our tests."], "caution": "The crystal's structure or ground state is in some doubt; see the notes after the results.", "values": {"bulk_modulus_GPa": 65.1, "shear_modulus_GPa": 43.9, "young_modulus_GPa": 108, "poisson_ratio": 0.22, "elastically_stable": true, "elastic_constants_GPa": {"C11": 195, "C12": 51.8, "C13": 36.3, "C22": 106, "C23": 28.7, "C33": 90.6, "C44": 51.7, "C55": 44.1, "C66": 38.4}, "density_g_per_cm3": 3.9, "hydrostatic_bulk_modulus_GPa": 60.8, "bulk_modulus_bounds_GPa": [60.8, 69.4], "shear_modulus_bounds_GPa": [42.7, 45.1], "universal_anisotropy_index": 0.43, "bulk_over_shear_modulus": 1.48, "young_moduli_along_x_y_z_GPa": [163, 88.1, 79.9], "linear_compressibilities_along_x_y_z_per_TPa": [1.93, 6.23, 8.29], "longitudinal_sound_speed_km_per_s": 5.63, "transverse_sound_speed_km_per_s": 3.36, "mean_sound_speed_km_per_s": 3.72, "debye_temperature_K": 469, "minimum_lattice_thermal_conductivity_W_per_m_K": 1.2}, "structure": {"cell": {"a": 5.738, "b": 8.616, "c": 6.351}, "sites": [["Mg", "4a", 0, 0, 0], ["Mo", "4c", 0, 0.3562, 0.25], ["O", "8f", 0, 0.2376, 0.0296], ["O", "8g", 0.2421, 0.9763, 0.25]], "relaxed_in": "r²SCAN", "starting_structure": "a calculated one from the Open Quantum Materials Database"}, "ground_state": {"method": "r²SCAN", "program": "dft", "energy_above_hull_meV_per_atom": 8, "magnetic_order": "none"}, "notes_on_the_results": {"notes": ["The remaining notes are on the crystal's structure and ground state.", "The crystal lies 8 meV per atom above another structure of this formula, a measured one (COD 2300504) in space group C2/m."]}, "run_times": {"this_property": ["r²SCAN relaxation in a fixed cell for the elastic constants, 7 runs (12 atoms, 128 k-points): from 5 s (2 steps) to 15 s (5 steps) on 16 vCPUs (AMD EPYC), summing to 80 s."]}}